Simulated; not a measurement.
{"formula": "Mg3Hf2ZrN6", "space_group": "C2/m", "property": "elastic stiffness", "method": {"name": "r²SCAN, from the stresses under strains of about 1% with the atoms relaxed, at 0 K", "program": "dft", "known_error": "In our tests of r²SCAN on semiconductors and insulators without moments, the bulk modulus was typically 6% from the measured one (167 crystals), and the shear modulus 4%, mostly too high (57)."}, "notes": ["The constants are the independent ones, in Voigt's notation, with x along a and y in the plane of a and b.", "The first three moduli are a polycrystal's, as Hill's means of Reuss's and Voigt's bounds, and they give the sound speeds and the Debye temperature. The hydrostatic bulk modulus is a single crystal's, in the limit of zero pressure. The minimum conductivity is Cahill's estimate of what vibrations alone would carry in the same solid fully disordered, at high temperature, and isn't the crystal's.", "An elastically stable crystal can still have unstable vibrations.", "The values leave out spin–orbit coupling.", "The remaining notes are on the crystal's structure and ground state.", "The gap in r²SCAN is typically 20 to 30% too narrow, by our tests."], "values": {"bulk_modulus_GPa": 194, "shear_modulus_GPa": 140, "young_modulus_GPa": 339, "poisson_ratio": 0.21, "elastically_stable": true, "elastic_constants_GPa": {"C11": 463, "C12": 100, "C13": 65.5, "C22": 463, "C23": 65.7, "C33": 376, "C44": 104, "C55": 104, "C66": 181, "C15": 35.2, "C25": -35.1, "C35": 0.1, "C46": -35.1}, "density_g_per_cm3": 7.41, "hydrostatic_bulk_modulus_GPa": 193, "bulk_modulus_bounds_GPa": [193, 196], "shear_modulus_bounds_GPa": [131, 149], "universal_anisotropy_index": 0.71, "bulk_over_shear_modulus": 1.39, "young_moduli_along_x_y_z_GPa": [416, 417, 360], "linear_compressibilities_along_x_y_z_per_TPa": [1.53, 1.53, 2.13], "longitudinal_sound_speed_km_per_s": 7.17, "transverse_sound_speed_km_per_s": 4.35, "mean_sound_speed_km_per_s": 4.8, "debye_temperature_K": 638, "minimum_lattice_thermal_conductivity_W_per_m_K": 1.8}, "structure": {"cell": {"a": 5.529, "b": 9.576, "c": 5.443, "beta": 109.79}, "sites": [["Mg", "2a", 0, 0, 0], ["Mg", "4g", 0, 0.333, 0], ["Hf", "4h", 0, 0.1667, 0.5], ["Zr", "2d", 0, 0.5, 0.5], ["N", "4i", 0.2437, 0, 0.7377], ["N", "8j", 0.2468, 0.3322, 0.7372]], "relaxed_in": "r²SCAN", "starting_structure": "a calculated one from the Alexandria database"}, "ground_state": {"method": "r²SCAN", "program": "dft", "energy_above_hull_meV_per_atom": 13, "magnetic_order": "none"}, "run_times": {"this_property": ["r²SCAN relaxation in a fixed cell for the elastic constants, 8 runs (12 atoms, 135 k-points): from 10 s to 16 s (both of those: 4 steps) on 16 vCPUs (AMD EPYC), summing to 1.7 min."]}}